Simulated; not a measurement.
{"subject": "Diffusion of one N adatom on Ni(100)", "series": ["Adatoms on Ni(100), in which the adatom changes", "N adatoms on metals' fcc (100) faces, in which the substrate's metal changes"], "substrate": "The cell has Ni₈₀ and one adatom, in 10.05 × 10.05 Å at 90°, and is 23.0 Å high. It was cut from the fcc crystal (a = 3.554 Å in RPBE), with close-packed rows along x, and its lowest 32 atoms are held. In RPBE the slab's moments of over 0.3 μB are all parallel. The clean slab was relaxed in each semilocal method, also from one random shake, which found nothing lower by over 0.02 eV. No other reconstruction was tried, whatever the real face does.", "method": {"RPBE": "Plane-wave PAW in the DFT code, with a cutoff of 510 eV (the middle of a smooth one), 3 × 3 k-points centred on Γ, Gaussian smearing of 0.15 eV extrapolated to zero, and a dipole correction. Spin is collinear, with a free moment. Each site and saddle is converged to 0.03 eV/Å on DFT's own forces, and each saddle's DFT curvature along its path is negative or nearly zero, unless a doubt says otherwise. Forces had an SCF tolerance of 1e-6 eV an atom, which is looser than the default. Each energy had the default, and the program's search for lower electronic states. In a magnetic slab that search keeps the order of the slab's moments.", "r²SCAN+rVV10": "Converged in the same way at its own lattice constant (-2.5%), with a cutoff of 510 eV. Its points began at RPBE's, and it had no search of its own for other sites or paths.", "search": "The learned potential PET-OMat-S v1.0.0, corrected to this case's 9 RPBE points, proposed the structures. From 5 unlike places it found 1 site and traced 1 path between sites. Exchange with the surface's atoms isn't covered. Every energy here is DFT's, but which sites a saddle joins, and the stability of each point in other directions, rest on that corrected potential.", "left_out": "The energies have no zero-point or thermal part, and no spin–orbit coupling. The cell is neutral, and the surface has no defects but those named."}, "known_errors": ["Against 87 measured barriers on flat faces, mostly of metals, r²SCAN+rVV10's median error is 26% (0.08 eV), more often too high than too low, which misses our mark of 20%. Between cases that share an adatom or a substrate and differ by over 0.1 eV, it has the right order in 169 of 186 pairs, with a mean error of 47% of the mean difference. The measurements have errors too, and those of different laboratories sometimes differ severalfold. On the 67 that all three have, the median errors are 25% in r²SCAN+rVV10, 26% in PBEsol and 19% in RPBE.", "Against 26 measured adsorption energies of metal atoms, nearly all on metals, r²SCAN+rVV10's median error is 26% (0.53 eV; always guessing the measured median gives 15%), and it binds too strongly in 21. That misses our mark of 10%.", "A harder search from other starts, begun on another potential, was made for 24 random cases of this sort. It changed none of 31 barriers by over 0.03 eV, and 2 more had a value in only one of the searches. Rearranged structures are only met by chance, and it met one over 0.1 eV below the usual search's lowest in 1 of those cases. In one its lowest site was 1.6 eV (20%) higher.", "In 15 random cases on flat metals, two more layers with a finer k-mesh and more vacuum changed barriers by a mean of 0.01 eV (2% of their mean size) and at most 0.03 eV, and adsorption energies by a mean of 0.04 eV (1% or less of their mean size) and at most 0.14 eV. In 1 case the larger cell gave no barrier. In one more the two cells' lowest sites were unlike structures, 2.8 eV apart.", "In 11 random cases on flat metals, a wider cell changed barriers by a mean of 0.01 eV (3% of their mean size) and at most 0.07 eV, and adsorption energies by a mean of 0.04 eV (1% of their mean size) and at most 0.11 eV. In one more the two cells' lowest sites were unlike structures, 1.1 eV apart."], "meanings": "An adsorption energy is from the clean slab and the free atom, and is negative where the atom binds. A barrier for hopping is the highest saddle on the lowest route that was found from the adatom's lowest site to a copy of it, less that site's energy. A structure counts as rearranged, and not as a site, if an atom of the slab has left its place, or if the adatom lies over 2 Å below where it would touch the slab from above (by covalent radii).", "energies_eV": {"barrier for hopping, in the easiest direction": {"RPBE": 1.37, "r²SCAN+rVV10": 1.63}, "adsorption energy": {"RPBE": -5.639, "r²SCAN+rVV10": -5.984}}, "rates_per_second": {"about": "At 25, 100, 250 and 400 °C, for crossing one copy of that saddle from the site that its barrier counts from, by transition-state theory with no tunnelling or recrossing. Every method takes RPBE's prefactors, which treat the adatom alone, on a held slab, as a quantum harmonic oscillator. The prefactors haven't been checked against measurements, and an error of 0.1 eV in a barrier changes a rate 49-fold at 25 °C and 5.6-fold at 400 °C.", "hopping, in the easiest direction": {"prefactor": "4.9e12, 5.1e12, 5.2e12, 5.3e12 (from vibrations of 7.1, 15.9 and 15.9 THz at the site, and 18.1 and 18.3 THz across the saddle)", "RPBE": "3.4e-11, 1.6e-6, 3.3e-1, 2.9e2", "r²SCAN+rVV10": "1.4e-15, 4.9e-10, 1.0e-3, 3.3e0"}}, "routes_in_RPBE": {"barrier for hopping, in the easiest direction": "Routes of this height span the whole plane. On the corrected potential one of them has 1 move, of 2.5 Å, and advances by (0.0, 2.5) Å."}, "sites_and_saddles_in_RPBE": {"lowest site": {"place": "a fourfold hollow", "nearest_neighbours_A": "4 Ni at 1.85", "height_over_the_clean_slab's_outermost_atom_A": 0.47, "most_displaced_atom_of_the_slab": "Ni, by 0.08 Å", "adatom's_Bader_charge_e": -1.02, "adatom's_Hirshfeld_moment_muB_along_the_top_layer's": 0.03, "change_in_the_work_function_eV": 0.06, "atoms_around_the_adatom_A": "N 0.00 0.00 0.00; Ni 1.28 -1.28 -0.40; Ni 1.28 1.28 -0.40; Ni -1.28 1.28 -0.40; Ni -1.28 -1.28 -0.40; Ni 0.00 0.00 -2.22; Ni 2.53 0.00 -2.20; Ni 0.00 -2.53 -2.20; Ni 0.00 2.53 -2.20; Ni -2.53 0.00 -2.20; Ni 1.25 -3.77 -0.48; Ni -1.25 3.77 -0.48; Ni 3.77 1.25 -0.48; Ni 3.77 -1.25 -0.48; Ni 1.25 3.77 -0.48; Ni -3.77 1.25 -0.48; Ni -1.25 -3.77 -0.48; Ni -3.77 -1.25 -0.48; Ni 2.51 2.51 -2.18; Ni 2.51 -2.51 -2.18; Ni -2.51 -2.51 -2.18; Ni -2.51 2.51 -2.18"}, "saddle of the hop": {"energy_over_the_lowest_site_eV": 1.37, "place": "a bridge", "nearest_neighbours_A": "2 Ni at 1.70", "height_over_the_clean_slab's_outermost_atom_A": 1.26, "most_displaced_atom_of_the_slab": "Ni, by 0.15 Å", "adatom's_Bader_charge_e": -0.71, "adatom's_Hirshfeld_moment_muB_along_the_top_layer's": 0.02, "change_in_the_work_function_eV": 0.22, "adatom's_rough_share_of_the_motion_along_the_path": 0.97, "atoms_around_the_adatom_A": "N 0.00 0.00 0.00; Ni -1.28 0.00 -1.11; Ni 1.29 0.00 -1.11; Ni 1.26 2.54 -1.27; Ni 1.26 -2.54 -1.27; Ni -1.26 2.54 -1.27; Ni -1.26 -2.54 -1.27; Ni 0.00 1.26 -2.98; Ni 0.00 -1.26 -2.98; Ni 3.77 0.00 -1.26; Ni -3.77 0.00 -1.26; Ni 2.51 -1.25 -2.96; Ni -2.51 1.25 -2.96; Ni 2.51 1.25 -2.96; Ni -2.51 -1.25 -2.96"}}, "clean_surface": {"work_function_eV": {"RPBE": 4.72, "r²SCAN+rVV10": 5.06}, "top_layer's_d_band_centre_from_the_Fermi_level_eV": {"RPBE": {"Ni": -1.35}}, "largest_Hirshfeld_moment_of_an_atom_muB": {"RPBE": 0.76, "r²SCAN+rVV10": 0.79}}, "free_atom": {"moment_muB": {"RPBE": 3.0, "r²SCAN+rVV10": 3.0}}, "run_times": ["r²SCAN+rVV10 relaxation of a bulk metal in the DFT code (1 atoms): 9 s on 8 vCPUs (AMD EPYC).", "r²SCAN+rVV10 relaxation of a clean slab (80 atoms): 512 s on 16 vCPUs (AMD EPYC).", "RPBE relaxation of a bulk metal in the DFT code (1 atoms): 8 s on 8 vCPUs (AMD EPYC).", "RPBE relaxation of a clean slab, 2 runs (80 atoms): 27 to 224 s each on 16 vCPUs (AMD EPYC).", "search for sites and paths on the learned potential PET-OMat-S v1.0.0 (81 atoms): 58 s on 8 vCPUs (AMD EPYC).", "RPBE single points that steer the search in the DFT code, 3 runs (81 atoms): 13 to 15 s each on one H100.", "search for sites and paths on the learned potential PET-OMat-S v1.0.0, corrected to the DFT points so far, 2 runs (81 atoms): 103 to 115 s each on 8 vCPUs (Intel Xeon).", "RPBE points that settle a minimum, and its search for lower states, in the DFT code (81 atoms): 36 s on one H100.", "RPBE points that settle a saddle, and its search for lower states, in the DFT code (81 atoms): 37 s on one H100.", "RPBE single point of a clean slab, with the search for lower states, in the DFT code (80 atoms): 275 s on 16 vCPUs (AMD EPYC).", "RPBE states of a free atom in the DFT code (1 atoms): 16 s on 8 vCPUs (AMD EPYC).", "RPBE single points for the adatom's vibrations in the DFT code, 2 runs (81 atoms): 36 to 39 s each on one H100.", "r²SCAN+rVV10 single point of a clean slab, with the search for lower states, in the DFT code (80 atoms): 424 s on 16 vCPUs (AMD EPYC).", "r²SCAN+rVV10 states of a free atom in the DFT code (1 atoms): 41 s on 8 vCPUs (AMD EPYC).", "r²SCAN+rVV10 points that settle a minimum, and its search for lower states, in the DFT code (81 atoms): 53 s on one H100.", "r²SCAN+rVV10 points that settle a saddle, and its search for lower states, in the DFT code (81 atoms): 54 s on one H100."]}